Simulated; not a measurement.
{"formula": "Mn2SnV3(PO4)6", "space_group": "P1", "property": "electric field gradients and quadrupole couplings", "method": {"name": "r²SCAN+U (U = 1.7 eV on Mn and 1 eV on V)", "program": "dft", "known_error": "In our tests on 74 crystals, none a known magnet or with a U, 83 quadrupole couplings lay typically 10% from the measured ones, but small ones can be far off, and in four salts with nearly degenerate d orbitals Fe's Mössbauer splittings were mostly 1.6 to 3 times too large."}, "notes": ["The gradients are for atoms at rest. Vzz is the tensor's principal value of largest size. A coupling is the size of eQVzz/h, for the isotope's tabulated quadrupole moment Q (Stone, IAEA, INDC(NDS)-0833, 2021). A site's number counts its element's sites in the structure's order.", "Spin–orbit coupling is left out, which can move the gradients at and beside Sn. In our tests it moved some heavy elements' by next to nothing, and Bi's in Bi₂Se₃ by over half.", "The gradients are those of the magnetic state, whose order, uneven filling of the orbitals or slight distortion can give a site a gradient or an asymmetry that the structure's symmetry forbids. Where it makes a site's atoms differ, the largest is given. An NQR line leaves out the hyperfine field of that order, which would split it.", "The remaining notes are on the crystal's structure and ground state.", "In our tests on oxides, the gap in r²SCAN with a U missed measured ones by 0.5 eV on average, and was about as often too wide as too narrow.", "r²SCAN+U can choose the wrong magnetic order, or give one to a crystal that really has none.", "With a U, an order of the d orbitals can distort a crystal far more than it really does."], "caution": "Some of these results are doubtful; see the notes after them.", "values": {"sites": {"Mn1": {"Vzz_1e21_V_per_m2": -4.13, "asymmetry": 0.21, "isotope": "55Mn", "quadrupole_coupling_size_MHz": 33.0, "highest_NQR_line_MHz": 9.81}, "Mn2": {"Vzz_1e21_V_per_m2": -3.26, "asymmetry": 0.23, "isotope": "55Mn", "quadrupole_coupling_size_MHz": 26.0, "highest_NQR_line_MHz": 7.72}, "Sn": {"Vzz_1e21_V_per_m2": -1.06, "asymmetry": 0.61}, "V1": {"Vzz_1e21_V_per_m2": -7.16, "asymmetry": 0.85, "Vzz_axis": "at 78° to its shortest bond (to O)", "isotope": "51V", "quadrupole_coupling_size_MHz": 9.01, "highest_NQR_line_MHz": 1.78}, "V2": {"Vzz_1e21_V_per_m2": -6.97, "asymmetry": 0.94, "Vzz_axis": "at 78° to its shortest bond (to O)", "isotope": "51V", "quadrupole_coupling_size_MHz": 8.76, "highest_NQR_line_MHz": 1.7}, "V3": {"Vzz_1e21_V_per_m2": -10.2, "asymmetry": 0.34, "Vzz_axis": "at 61° to its shortest bond (to O)", "isotope": "51V", "quadrupole_coupling_size_MHz": 12.8, "highest_NQR_line_MHz": 2.72}, "P1": {"Vzz_1e21_V_per_m2": 1.38, "asymmetry": 0.92}, "P2": {"Vzz_1e21_V_per_m2": -1.62, "asymmetry": 0.99}, "P3": {"Vzz_1e21_V_per_m2": -2.14, "asymmetry": 0.81}, "P4": {"Vzz_1e21_V_per_m2": -1.51, "asymmetry": 0.76}, "P5": {"Vzz_1e21_V_per_m2": 1.63, "asymmetry": 0.95}, "P6": {"Vzz_1e21_V_per_m2": -1.82, "asymmetry": 0.72}, "O1": {"Vzz_1e21_V_per_m2": 9.15, "asymmetry": 0.67, "isotope": "17O", "quadrupole_coupling_size_MHz": 5.66, "highest_NQR_line_MHz": 1.58}, "O2": {"Vzz_1e21_V_per_m2": 10.2, "asymmetry": 0.84, "isotope": "17O", "quadrupole_coupling_size_MHz": 6.3, "highest_NQR_line_MHz": 1.71}, "O3": {"Vzz_1e21_V_per_m2": 9.65, "asymmetry": 0.57, "isotope": "17O", "quadrupole_coupling_size_MHz": 5.97, "highest_NQR_line_MHz": 1.7}, "O4": {"Vzz_1e21_V_per_m2": 9.51, "asymmetry": 0.48, "isotope": "17O", "quadrupole_coupling_size_MHz": 5.88, "highest_NQR_line_MHz": 1.69}, "O5": {"Vzz_1e21_V_per_m2": 9.67, "asymmetry": 0.13, "isotope": "17O", "quadrupole_coupling_size_MHz": 5.98, "highest_NQR_line_MHz": 1.79}, "O6": {"Vzz_1e21_V_per_m2": 9.71, "asymmetry": 0.1, "isotope": "17O", "quadrupole_coupling_size_MHz": 6.01, "highest_NQR_line_MHz": 1.8}, "O7": {"Vzz_1e21_V_per_m2": 9.56, "asymmetry": 0.56, "isotope": "17O", "quadrupole_coupling_size_MHz": 5.91, "highest_NQR_line_MHz": 1.68}, "O8": {"Vzz_1e21_V_per_m2": 9.47, "asymmetry": 0.48, "isotope": "17O", "quadrupole_coupling_size_MHz": 5.86, "highest_NQR_line_MHz": 1.69}, "O9": {"Vzz_1e21_V_per_m2": 9.81, "asymmetry": 0.1, "isotope": "17O", "quadrupole_coupling_size_MHz": 6.07, "highest_NQR_line_MHz": 1.82}, "O10": {"Vzz_1e21_V_per_m2": 9.78, "asymmetry": 0.23, "isotope": "17O", "quadrupole_coupling_size_MHz": 6.05, "highest_NQR_line_MHz": 1.8}, "O11": {"Vzz_1e21_V_per_m2": 12.5, "asymmetry": 0.23, "isotope": "17O", "quadrupole_coupling_size_MHz": 7.75, "highest_NQR_line_MHz": 2.3}, "O12": {"Vzz_1e21_V_per_m2": 10.3, "asymmetry": 0.2, "isotope": "17O", "quadrupole_coupling_size_MHz": 6.36, "highest_NQR_line_MHz": 1.89}, "O13": {"Vzz_1e21_V_per_m2": 9.51, "asymmetry": 0.07, "isotope": "17O", "quadrupole_coupling_size_MHz": 5.89, "highest_NQR_line_MHz": 1.76}, "O14": {"Vzz_1e21_V_per_m2": 9.88, "asymmetry": 0.15, "isotope": "17O", "quadrupole_coupling_size_MHz": 6.11, "highest_NQR_line_MHz": 1.83}, "O15": {"Vzz_1e21_V_per_m2": 10.1, "asymmetry": 0.19, "isotope": "17O", "quadrupole_coupling_size_MHz": 6.26, "highest_NQR_line_MHz": 1.86}, "O16": {"Vzz_1e21_V_per_m2": 12.6, "asymmetry": 0.21, "isotope": "17O", "quadrupole_coupling_size_MHz": 7.78, "highest_NQR_line_MHz": 2.31}, "O17": {"Vzz_1e21_V_per_m2": 9.19, "asymmetry": 0.67, "isotope": "17O", "quadrupole_coupling_size_MHz": 5.69, "highest_NQR_line_MHz": 1.59}, "O18": {"Vzz_1e21_V_per_m2": 10.2, "asymmetry": 0.86, "isotope": "17O", "quadrupole_coupling_size_MHz": 6.3, "highest_NQR_line_MHz": 1.71}, "O19": {"Vzz_1e21_V_per_m2": 10.3, "asymmetry": 0.24, "isotope": "17O", "quadrupole_coupling_size_MHz": 6.36, "highest_NQR_line_MHz": 1.89}, "O20": {"Vzz_1e21_V_per_m2": 9.13, "asymmetry": 0.63, "isotope": "17O", "quadrupole_coupling_size_MHz": 5.65, "highest_NQR_line_MHz": 1.59}, "O21": {"Vzz_1e21_V_per_m2": 12.4, "asymmetry": 0.25, "isotope": "17O", "quadrupole_coupling_size_MHz": 7.65, "highest_NQR_line_MHz": 2.27}, "O22": {"Vzz_1e21_V_per_m2": 10.1, "asymmetry": 0.86, "isotope": "17O", "quadrupole_coupling_size_MHz": 6.25, "highest_NQR_line_MHz": 1.69}, "O23": {"Vzz_1e21_V_per_m2": 9.67, "asymmetry": 0.57, "isotope": "17O", "quadrupole_coupling_size_MHz": 5.99, "highest_NQR_line_MHz": 1.7}, "O24": {"Vzz_1e21_V_per_m2": 9.48, "asymmetry": 0.53, "isotope": "17O", "quadrupole_coupling_size_MHz": 5.87, "highest_NQR_line_MHz": 1.68}}}, "structure": {"cell": {"a": 8.562, "b": 8.566, "c": 8.591, "alpha": 90.28, "beta": 119.69, "gamma": 119.87}, "sites": [["Mn", "1a", 0, 0, 0], ["Mn", "1a", 0.0097, 0.4952, 0.5062], ["Sn", "1a", 0.7137, 0.6439, 0.3579], ["V", "1a", 0.2825, 0.8564, 0.1426], ["V", "1a", 0.2877, 0.359, 0.6433], ["V", "1a", 0.7107, 0.1454, 0.8568], ["P", "1a", 0.1996, 0.4553, 0.245], ["P", "1a", 0.2122, 0.9616, 0.4615], ["P", "1a", 0.4999, 0.249, 0.041], ["P", "1a", 0.5008, 0.7549, 0.9567], ["P", "1a", 0.7892, 0.5408, 0.7509], ["P", "1a", 0.7915, 0.0451, 0.5464], ["O", "1a", 0.0149, 0.2598, 0.082], ["O", "1a", 0.0372, 0.7637, 0.4494], ["O", "1a", 0.1734, 0.4414, 0.4095], ["O", "1a", 0.1791, 0.9418, 0.2673], ["O", "1a", 0.1817, 0.1129, 0.4984], ["O", "1a", 0.1839, 0.6145, 0.1841], ["O", "1a", 0.324, 0.0879, 0.0596], ["O", "1a", 0.3276, 0.5887, 0.7662], ["O", "1a", 0.3802, 0.8111, 0.9968], ["O", "1a", 0.392, 0.3176, 0.8905], ["O", "1a", 0.4113, 0.4794, 0.2967], ["O", "1a", 0.4339, 0.0027, 0.6209], ["O", "1a", 0.5674, 0.4998, 0.6776], ["O", "1a", 0.5749, 0.9997, 0.3853], ["O", "1a", 0.6198, 0.1849, 0.0008], ["O", "1a", 0.6359, 0.704, 0.1169], ["O", "1a", 0.6736, 0.9178, 0.934], ["O", "1a", 0.6862, 0.4117, 0.2386], ["O", "1a", 0.8104, 0.3811, 0.8148], ["O", "1a", 0.8216, 0.0687, 0.7411], ["O", "1a", 0.8225, 0.8859, 0.5263], ["O", "1a", 0.8251, 0.5509, 0.5886], ["O", "1a", 0.9648, 0.7348, 0.9106], ["O", "1a", 0.9749, 0.2365, 0.5643]], "relaxed_in": "r²SCAN+U (U = 1.7 eV on Mn and 1 eV on V)", "starting_structure": "a calculated one from the Materials Project"}, "ground_state": {"method": "r²SCAN+U", "program": "dft", "energy_above_hull_meV_per_atom": 9, "magnetic_order": "antiferromagnetic", "kind_of_order_is_decided_in_this_method": false}, "notes_on_the_results": {"notes": ["By Löwdin's projections, V1's d orbitals hold 3.16 electrons, and dxy + dx²−y² − (dxz + dyz)/2 − dz² is −0.53, with z along the axis of Vzz; V2's d orbitals hold 3.16 electrons, and dxy + dx²−y² − (dxz + dyz)/2 − dz² is −0.54, with z along the axis of Vzz; V3's d orbitals hold 3.06 electrons, and dxy + dx²−y² − (dxz + dyz)/2 − dz² is −0.59, with z along the axis of Vzz. These counts move charge from anions to cations, so they compare only between sites with like neighbours, and to about 0.03 electron. A positive imbalance makes Vzz more positive, but uneven p orbitals, which aren't counted, often outweigh it.", "Where the asymmetry is near 1, Vzz's sign and axis say little.", "The remaining notes are on the crystal's structure and ground state.", "The crystal's structure is within 0.1 Å of space group R3.", "The crystal's relaxation began in space group R3 with 36 atoms in the primitive cell, and didn't keep that symmetry.", "The magnetic order is undecided, since the lowest states are too close to rank with confidence.", "The electrons with a U may settle in several states, and this is the lowest that a search found in this cell."]}, "run_times": {"this_property": ["r²SCAN+U single point with electric field gradients (72 atoms, 96 k-points, spin-polarised): 17 min on 32 vCPUs (AMD EPYC).", "r²SCAN+U single point (72 atoms, 96 k-points, spin-polarised): 17 min on 32 vCPUs (AMD EPYC).", "Together these used 18 vCPU-hours."]}}